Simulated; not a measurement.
{"formula": "Sr3Ta2VO9", "space_group": "P-3m1", "property": "magnetic ordering temperature, exchange couplings and magnons", "method": {"name": "r²SCAN linear response, with a classical Monte Carlo", "program": "The DFT code and UppASD 6.0.2", "known_error": "On insulators it came within a fifth of the measured ordering temperature for 10 of 16 in our first test, but within a quarter for only 3 of 11 in a second, where it gave 0.5 to 5 times the measured one."}, "notes": ["These values belong to the calculated collinear order, which may well not be the real one, and another order would have others.", "The spins are turned slightly, with all the electrons free to relax, and the energy is mapped on E = −Σ J e·e over pairs of unit vectors, so a positive J favours parallel spins.", "The response is on a k-mesh of 80 points, with 312 empty bands and a smearing of 0.05 eV.", "The response leaves out the U with which the crystal was relaxed.", "The model leaves out anisotropy, which can hold a collinear order against a small gain.", "The Curie–Weiss temperature is much rougher than an ordering temperature, and can have the wrong sign where couplings compete.", "A coupling's neighbours are the number of such pairs that an atom of its first site has, on average.", "With the same couplings, quantum spins S would have mean-field and Curie–Weiss temperatures (S + 1)/S times as large as these classical ones.", "The values leave out spin–orbit coupling.", "The remaining notes are on the crystal's structure and ground state.", "In our tests on oxides, the gap in r²SCAN with a U missed measured ones by 0.5 eV on average, and was about as often too wide as too narrow.", "r²SCAN+U can choose the wrong magnetic order, or give one to a crystal that really has none."], "caution": "Some of these results are doubtful; see the notes after them.", "structure": {"cell": {"a": 5.664, "c": 6.97}, "sites": [["Sr", "1a", 0, 0, 0], ["Sr", "2d", "1/3", "2/3", 0.3393], ["Ta", "2d", "1/3", "2/3", 0.8236], ["V", "1b", 0, 0, 0.5], ["O", "3e", 0.5, 0, 0], ["O", "6i", 0.1694, 0.8306, 0.6724]], "relaxed_in": "r²SCAN+U (U = 1 eV on V)", "starting_structure": "a calculated one from the Alexandria database"}, "values": {"neel_temperature_K": null, "mean_field_temperature_K": null, "curie_weiss_temperature_K": -445, "model_keeps_the_order": false, "magnon_bandwidth_meV": null, "mean_spins_with_what_they_induce_μB": {"V": 2.81}, "chief_couplings": [{"pair": "V–V", "distance_Å": 5.66, "neighbours": 2, "spins": "parallel", "J_meV": -22.7}, {"pair": "V–V", "distance_Å": 5.66, "neighbours": 4, "spins": "opposed", "J_meV": -14.5}, {"pair": "V–V", "distance_Å": 8.98, "neighbours": 4, "spins": "opposed", "J_meV": -1.7}, {"pair": "V–V", "distance_Å": 8.98, "neighbours": 8, "spins": "half opposed", "J_meV": -1.0}, {"pair": "V–V", "distance_Å": 11.33, "neighbours": 2, "spins": "parallel", "J_meV": 1.2}, {"pair": "V–V", "distance_Å": 11.33, "neighbours": 4, "spins": "parallel", "J_meV": 0.7}]}, "ground_state": {"method": "r²SCAN+U", "program": "dft", "energy_above_hull_meV_per_atom": 0, "magnetic_order": "antiferromagnetic"}, "notes_on_the_results": {"notes": ["In this calculation it is an insulator.", "All of one atom's couplings add up to: V +19.5 meV. In such a sum each counts as positive where it favours this order. The model fades them out between 7 and 14 Å, and each sum is of the faded ones, though the chief couplings are given whole. Pairs that the crystal's symmetry relates have different couplings in this order, which no Heisenberg model on a rigid lattice would give. The couplings are therefore averaged, and then add up to: V +40.0 meV. In the model, parallel spins lie 78 meV per spin above this order, with the structure held.", "Cooled in UppASD, the model ends in a spiral or canted state, 7.9 meV per spin below this order. That gain is 28.2% of the cooled state's energy. In that state the V–V pairs at 5.66 Å that are parallel in this order have a mean cosine of −0.50, and the V–V pairs at 5.66 Å that are opposed in this order have a mean cosine of −0.50. That is for the averaged couplings. With those that were calculated, a small turn lowers this order's energy markedly, so a canted state or another order may lie lower.", "In a classical Monte Carlo (UppASD) the cooled state orders at 100 K, against 216 K in mean field. Since that state isn't the collinear order that was calculated, neither of its temperatures is given as a value. Couplings from small turns may not hold so far from the calculated order, so they suggest only that turning some spins would lower it.", "The remaining notes are on the crystal's structure and ground state.", "The lowest calculated mixture of competing phases rests on the fitted energy of V, with which that metal's compounds are usually off by 0.1 eV for each of its atoms, and seldom by over 0.3. Alloys and other metal-rich compounds of V are left out in r²SCAN+U, and one of them might lower the mixture.", "A non-collinear magnetic order, of which none was calculated, is likely to be lower."]}, "run_times": {"this_property": ["r²SCAN single point (30 atoms, 48 k-points, spin-polarised, light settings): 13 s on 16 vCPUs (AMD EPYC).", "r²SCAN single point with exchange couplings (30 atoms, 80 k-points, spin-polarised): 5.9 min on 16 vCPUs (AMD EPYC).", "UppASD, classical Heisenberg Monte Carlo temperature scan with the model's ground state (2 spins and 58 couplings per cell, supercells of some thousands of spins): 27 s on 16 vCPUs (Intel Xeon).", "Together these used 1.7 vCPU-hours."]}}